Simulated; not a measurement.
{"formula": "CoSi3P3", "space_group": "P2_1", "property": "elastic stiffness", "method": {"name": "r²SCAN, from the stresses under strains of about 1% with the atoms relaxed, at 0 K", "program": "dft", "known_error": "In our tests of r²SCAN on semiconductors and insulators without moments, the bulk modulus was typically 6% from the measured one (167 crystals), and the shear modulus 4%, mostly too high (57)."}, "notes": ["The constants are the independent ones, in Voigt's notation, with x along a and y in the plane of a and b.", "The first three moduli are a polycrystal's, as Hill's means of Reuss's and Voigt's bounds, and they give the sound speeds and the Debye temperature. The hydrostatic bulk modulus is a single crystal's, in the limit of zero pressure. The minimum conductivity is Cahill's estimate of what vibrations alone would carry in the same solid fully disordered, at high temperature, and isn't the crystal's.", "An elastically stable crystal can still have unstable vibrations.", "The remaining notes are on the crystal's structure and ground state.", "The gap in r²SCAN is typically 20 to 30% too narrow, by our tests."], "values": {"bulk_modulus_GPa": 127, "shear_modulus_GPa": 103, "young_modulus_GPa": 243, "poisson_ratio": 0.18, "elastically_stable": true, "elastic_constants_GPa": {"C11": 291, "C12": 27.4, "C13": 61.1, "C22": 300, "C23": 36.5, "C33": 299, "C44": 88.3, "C55": 111, "C66": 73.2, "C15": -0.8, "C25": -3.6, "C35": -0.5, "C46": -2.7}, "density_g_per_cm3": 3.65, "hydrostatic_bulk_modulus_GPa": 126, "bulk_modulus_bounds_GPa": [126, 127], "shear_modulus_bounds_GPa": [100, 105], "universal_anisotropy_index": 0.26, "bulk_over_shear_modulus": 1.23, "young_moduli_along_x_y_z_GPa": [277, 294, 283], "linear_compressibilities_along_x_y_z_per_TPa": [2.66, 2.79, 2.46], "longitudinal_sound_speed_km_per_s": 8.5, "transverse_sound_speed_km_per_s": 5.31, "mean_sound_speed_km_per_s": 5.85, "debye_temperature_K": 701, "minimum_lattice_thermal_conductivity_W_per_m_K": 1.7}, "structure": {"cell": {"a": 5.903, "b": 5.712, "c": 12.747, "beta": 90.1}, "sites": [["Co", "2a", 0.0078, 0, 0.3784], ["Co", "2a", 0.4811, 0.0689, 0.8852], ["Si", "2a", 0.0634, 0.5364, 0.9276], ["Si", "2a", 0.0792, 0.369, 0.4542], ["Si", "2a", 0.1734, 0.5051, 0.1805], ["Si", "2a", 0.3613, 0.9503, 0.4272], ["Si", "2a", 0.3723, 0.9707, 0.7227], ["Si", "2a", 0.473, 0.9375, 0.1717], ["P", "2a", 0.0252, 0.1264, 0.6739], ["P", "2a", 0.124, 0.1423, 0.9264], ["P", "2a", 0.1315, 0.1107, 0.2196], ["P", "2a", 0.3463, 0.5778, 0.6797], ["P", "2a", 0.4134, 0.6973, 0.9506], ["P", "2a", 0.4391, 0.5527, 0.4277]], "relaxed_in": "r²SCAN", "starting_structure": "a calculated one from the Materials Project"}, "ground_state": {"method": "r²SCAN", "program": "dft", "energy_above_hull_meV_per_atom": 0, "magnetic_order": "none"}, "run_times": {"this_property": ["r²SCAN relaxation in a fixed cell for the elastic constants, 8 runs (28 atoms, 50 k-points): from 23 s (4 steps) to 43 s (5 steps) on 16 vCPUs (AMD EPYC), summing to 4.3 min."]}}